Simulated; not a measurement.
{"title": "Al dissolved in Mo", "series": ["Al in elemental metals, on the host's site", "Guests in Mo, on the host's site"], "method": "Plane-wave PAW DFT in our DFT code, in a neutral periodic cell of the ideal crystal, of fixed size, at 0 K, with no zero-point energy or spin–orbit coupling. The learned potential PET-OMat-S 1.0 proposed starting structures, and gives none of the values. r²SCAN relaxed them with quicker settings: a 2×2×2 k-mesh, a smearing of 0.2 eV, coarser grids, larger cores for a host's late metals, and plane waves that fade out around 390 eV. r²SCAN's energies are single points at those structures, on a 5×5×5 mesh (interpolated from a coarser one) with that cutoff at 450 eV and a search for lower electronic and magnetic states, and are extrapolated from a smearing of 0.1 eV to none. PBEsol, RPBE and optB86b-vdW gave single points on the coarse mesh, with spin only where r²SCAN has moments and with those structures stretched to each one's own lattice, and take r²SCAN's correction for the mesh.", "definitions": "A solution energy is that of putting one guest atom in the crystal, and is positive where that costs energy. The guest comes from face-centred cubic Al. A removed host atom joins the host. A relaxation volume is by how much the defect would swell a free crystal, from the cell's pressure. The strain energy is roughly what that swelling would take off the solution energy, and hasn't been taken off. A route's highest saddle includes the making of any vacancy, and so is its activation energy in equilibrium, along its easiest direction. Routes and sites that aren't listed aren't compared, and may be lower.", "known_errors": "These solution energies haven't been checked against measurements. In metals, solutes' activation energies by vacancies were on average 6% off the measured ones, and their differences 74%. That misses our mark for the differences. In tests, a final mesh 1.6 times as dense moved 9 solution energies by 0.03 eV on average (0.9% of their size, and 0.06 eV at most). Cells of twice the size moved 15 solution energies by 0.05 eV on average (1.4% of their size, and 0.19 eV at most). VASP in our DFT code's place moved 9 solution energies by 0.01 eV on average (0.3% of their size, and 0.03 eV at most).", "host": {"name": "Mo", "structure": "body-centred cubic", "space_group": "Im-3m (229)", "r²SCAN lattice constants, Å": [3.151, 3.151, 3.151], "r²SCAN bulk modulus, GPa": 273, "supercell": "108 sites, at least 13.37 Å from their images"}, "sites": {"on the Mo site": {"solution energy, eV": {"r²SCAN": -0.64, "PBEsol": -0.61, "RPBE": -0.56, "optB86b-vdW": -0.59}, "agreement": "r²SCAN, PBEsol, RPBE and optB86b-vdW put it from -0.64 to -0.56 eV, a spread of 12% of r²SCAN's value.", "in r²SCAN": {"guest's nearest atoms' distances, Å": {"Mo": [2.76, 2.76, 2.76, 2.76, 2.76, 2.76, 2.76, 2.76, 3.11, 3.11, 3.11, 3.11, 3.12, 3.12]}, "guest's Bader charge, e": 1.04, "guest's Bader volume, Å³": 9.4, "guest's moment, μB": 0.0, "relaxation volume, Å³": -1.5, "those distances in the perfect crystal, Å": {"Mo": [2.73, 2.73, 2.73, 2.73, 2.73, 2.73, 2.73, 2.73, 3.15, 3.15, 3.15, 3.15, 3.15, 3.15]}, "guest's distance from the site, Å": 0.0, "largest move of a host atom, Å": 0.04, "strain energy of the fixed cell, eV": 0.0, "atoms around the guest (x y z from it, Å)": "Mo 1.59 1.59 1.59; Mo 1.59 -1.59 1.59; Mo -1.59 1.59 1.59; Mo -1.59 -1.59 1.59; Mo 1.59 1.59 -1.59; Mo 1.59 -1.59 -1.59; Mo -1.59 1.59 -1.59; Mo -1.59 -1.59 -1.59; Mo 0.00 0.00 3.11; Mo 3.11 0.00 0.00; Mo -3.11 0.00 0.00; Mo 0.00 0.00 -3.11; Mo 0.00 3.12 0.00; Mo 0.00 -3.12 0.00"}}}, "compared": {"each route's highest saddle over the guest on its lowest site, eV": {"by vacancies": {"r²SCAN": 4.52, "PBEsol": 4.31, "RPBE": 4.04, "optB86b-vdW": 4.16}}}, "run_times": ["r²SCAN relaxation of the perfect supercell, in our DFT code (108 atoms): 127 s on 16 vCPUs (AMD EPYC).", "r²SCAN single points at the full cutoff, on the fine mesh with a search for lower electronic states, and on the coarse mesh, in our DFT code, 2 runs (108 atoms): 882 to 1,384 s each on 16 vCPUs (AMD EPYC).", "single points in PBEsol, RPBE, optB86b-vdW, in our DFT code, 2 runs (108 atoms): 174 to 247 s each on 8 vCPUs (AMD EPYC).", "relaxations of a reference crystal or molecule in each functional, in our DFT code, 4 runs (1 to 4 atoms): 5 to 12 s each on 8 vCPUs (AMD EPYC).", "a search for single sites' forms with the learned potential PET-OMat-S 1.0, which only proposes structures (108 atoms): 34 s on 4 vCPUs (Intel Xeon).", "r²SCAN relaxations of one site, in our DFT code (108 atoms): 125 s on 8 vCPUs (AMD EPYC)."]}